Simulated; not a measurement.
{"formula": "Rb4Te2S5", "space_group": "Cm", "property": "spin–orbit splittings at the band edges", "method": {"name": "r²SCAN with spin–orbit coupling", "program": "dft", "known_error": "In our tests on 11 semiconductors with no atom heavier than tellurium, r²SCAN's split-off energies were typically 5% under the measured ones (in Carrier and Wei, arXiv:cond-mat/0403409), while its gaps are usually too narrow, and its spin splittings have had only one test against measurement (Sakano et al., arXiv:1205.3005)."}, "notes": ["The bands, and so the gap, were made self-consistent with spin–orbit coupling, with no atom moved.", "Coordinates of k are in the reciprocal axes of the conventional cell.", "The remaining notes are on the crystal's structure and ground state.", "The gap in r²SCAN+rVV10 is typically 20 to 30% too narrow, by our tests."], "values": {"r²SCAN_gap_without_the_coupling_eV": 1.56, "r²SCAN_gap_with_the_coupling_eV": 1.54, "valence_top_at": "near k = (0, 0.42, 0.5)", "conduction_bottom_at": "near k = (0.98, 0, 0.07)", "valence_spin_splitting_meV": 12, "conduction_spin_splitting_meV": 12, "conduction_spin_splitting_coefficient_α_eV_Å": 0.32}, "structure": {"cell": {"a": 11.038, "b": 7.606, "c": 9.058, "beta": 100.9}, "sites": [["Rb", "2a", 0, 0, 0], ["Rb", "2a", 0.0568, 0, 0.5945], ["Rb", "2a", 0.313, 0, 0.3609], ["Rb", "2a", 0.6036, 0, 0.7007], ["Te", "2a", 0.3322, 0, 0.8711], ["Te", "2a", 0.6842, 0, 0.2989], ["S", "2a", 0.7195, 0, 0.0558], ["S", "4b", 0.0519, 0.2586, 0.3091], ["S", "4b", 0.3435, 0.2402, 0.7021]], "relaxed_in": "r²SCAN+rVV10", "starting_structure": "a calculated one from the Alexandria database"}, "ground_state": {"method": "r²SCAN+rVV10", "program": "dft", "energy_above_hull_meV_per_atom": 62, "magnetic_order": "none"}, "notes_on_the_results": {"notes": ["Without the coupling, neither edge is a threefold level that lies clear of the other bands, so no split-off energy is given.", "Spins at the valence edge: the band's two branches lie 12 meV apart, with their spins roughly along [2 0 −3]. The edge is a valley away from the k-points at which time reversal makes them meet, so it has no linear coefficient.", "Spins at the conduction edge: the band's two branches lie 12 meV apart. The edge lies 0.051 Å⁻¹ from the zone-boundary point k = (1, 0, 0), where time reversal makes them meet, and 3.4 meV lower than the band there. Near that point they part by 2αk, with a linear coefficient α of 0.32 eV Å along [0 1 0], 0.13 roughly along [0 0 1], and next to nothing at right angles to both. The edge's offset is partly in a direction with less splitting, and parts the levels only as 0.020 Å⁻¹ would at the largest α. The spins mix Rashba's pattern with Dresselhaus's. Their component along any one axis makes up at most 87% of their squared length, with each direction of k weighted by its splitting squared. Rashba's pattern makes up 19% of the spins' squared length, with the same weights."]}, "run_times": {"this_property": ["r²SCAN single point, 2 runs (11 atoms): 11 s (30 k-points) and 15 s (128 k-points) on 4 vCPUs (AMD EPYC).", "r²SCAN single point with band energies (11 atoms, 30 k-points, bands at 62 k-points): 8 s on 16 vCPUs (AMD EPYC).", "r²SCAN single point with band energies (11 atoms, 30 k-points, bands at 13 k-points): 15 s on 4 vCPUs (Intel Xeon 6975P-C).", "r²SCAN+SOC single point with band energies (11 atoms, 30 k-points, with a search for the band edges over many further k-points): 64 s on 16 vCPUs (Intel Xeon).", "Together these used 22 vCPU-minutes."]}}